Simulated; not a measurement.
{"property": "adsorption energy", "adsorbate": "Mo(C6H6)2", "adsorbate_name": "bis(benzene)molybdenum", "adsorbate_formula": "C12H12Mo", "surface": "bare Mo(110)", "series": ["Adsorption of compounds of Mo on bare Mo(110), changing the ligands", "Adsorption of Mo(C6H6)2 on the close-packed faces of bare metals, changing the metal", "Adsorption of Mo(C6H6)2 on the metals, nitrides and oxides that meet in selective deposition, changing the surface"], "definition": "The energy of the slab with one adsorbate, less those of the relaxed clean slab and the free adsorbate, so that a negative one means binding. It has no zero-point, thermal or spin–orbit term.", "method": "Plane-wave PAW DFT, with a dipole correction and Gaussian smearing of 0.2 eV, extrapolated to none. r²SCAN+rVV10 relaxed the slabs at a cutoff of 570 eV with a Γ-centred 3×3 mesh. rev-vdW-DF2 and vdW-DF2 each relaxed the lowest structure and its references again, with no search of its own (so a looser form may be lower in it) and with the slab scaled to its own lattice, at 510 eV (570 for vdW-DF2). The free adsorbate is in a box, at Γ with 0.01 eV of smearing, relaxed from a conformer that the learned potential OrbMol chose. The DFT code's cutoffs are the middle of a smooth edge, and its single points have its search for lower electronic states. The slab's runs have no spin, and that with the adsorbate was tested for a magnetic state.", "slab": "The slab was cut from the bulk crystal, with 4 atomic layers. The lowest 2 are held at the bulk's places. Its cell has 64 Mo, and one adsorbate on one side, which is 0.89 per nm².", "search": "The learned potential PET-MAD with D3 and another learned potential proposed poses from 240 starts and 48 further moves. DFT took a few steps in 16 trials, and went on to relax 4. The search was for the whole molecule, and didn't look for its reactions, whose products may lie much lower. A further search with PET-MAD, from 80 more starts, let the molecule's ligands slip on its metal, and DFT's trials include its best whole poses. Starts were put in contact, so a barrier may lie between the gas and a structure here.", "known_errors": "Against 16 measured energies of NH₃ and small organic molecules on Cu, Ag, Au and Pt, r²SCAN+rVV10 failed our check. It missed them by 0.22 eV on average (31% of their mean), always binding too strongly, and changes between like cases by 0.22 eV (42%). The other methods' errors in the energies were 11% in rev-vdW-DF2, 34% in vdW-DF2 and 55% in RPBE (4 cases). None of those adsorbates had Mo. Against the RPA on its own structures, on Cu, Ru, Mo and TiN, r²SCAN+rVV10 bound molecules more strongly by 0.42 eV on average (44%, in 38 cases), and atoms and radicals by 0.45 eV (12%, in 17). rev-vdW-DF2 did so by 21% and 13%. In 70 random cases, two searches that were at least as thorough as this one differed by over 0.05 eV in five (by up to 1.2 eV, or about 50%), and in a sixth only one of them found a minimum with the molecule whole. So a lower structure is missed in a few per cent or more. In 25 cases, 1.3 to 2 times the area moved the energy by 0.02 eV on average (1%), and 0.19 at most. On ten metallic faces two more held layers moved CO's and O's energies by 0.06 eV on average (2%), and by 0.13 at most.", "notes": ["A ligand has slipped or loosened, so that 7 of the molecule's 12 Mo–C bonds are still near a normal length."], "doubts": ["Some of these results are doubtful; see the notes after them."], "adsorption_energy_eV": {"r²SCAN+rVV10": -4.63, "rev-vdW-DF2": -4.18, "vdW-DF2": -2.02}, "agreement": "The 3 functionals agree on the sign. They span 2.61 eV, or 56% of r²SCAN+rVV10's value.", "in_r²SCAN+rVV10": {"geometry": {"about": "A bond here is a distance within 0.4 Å of the sum of two covalent radii, or 0.3 Å with H.", "binding": "Its Mo is bonded to 4 Mo of the surface; 5 of its C are each bonded to 1 Mo of the surface; 2 of its C are each bonded to 3 Mo of the surface; 1 of its C is bonded to 2 Mo of the surface. Within the adsorbate 5 Mo–C bonds opened.", "bonds_to_the_surface": {"adsorbate Mo (which had bonds to 12 C) to surface Mo": {"ang": [2.53, 2.62, 2.89, 2.93], "bond_index_ICOBI": [0.73, 0.66, 0.32, 0.34]}, "adsorbate C (which had bonds to 2 C, 1 H and 1 Mo) to surface Mo": {"ang": [2.09, 2.15, 2.29, 2.34, 2.4, 2.44, 2.46, 2.46, 2.47, 2.51, 2.52, 2.52, 2.63], "bond_index_ICOBI": [0.56, 0.58, 0.29, 0.27, 0.27, 0.32, 0.27, 0.25, 0.2, 0.24, 0.22, 0.26, 0.17]}}, "height_of_its_lowest_C_over_the_outermost_Mo_ang": 1.81, "its_most_changed_bonds_free_and_adsorbed_ang": {"Mo–C": [[2.277, 4.121], [2.277, 3.59], [2.276, 3.491], [2.276, 3.299]], "C–C": [[1.417, 1.517], [1.417, 1.504], [1.417, 1.503], [1.417, 1.499]], "C–H": [[1.083, 1.12], [1.083, 1.116], [1.083, 1.108], [1.083, 1.097]]}, "largest_move_in_the_slab_but_for_H_ang": {"Mo": 0.22}, "shortest_distance_to_its_periodic_images_ang": 2.14}, "parts_of_the_energy_eV": {"straining_the_slab": 0.69, "straining_the_adsorbate": 10.39, "between_its_periodic_images_without_the_slab": -0.03, "joining_the_two_in_those_shapes": -15.68}, "rVV10's_term_within_the_whole_eV": -1.33, "bader_charges_e": {"net_on_the_adsorbate's_atoms": -2.08, "at_its_closest_bonds_before_and_after": {"adsorbate Mo (which had bonds to 12 C)": [1.01, 0.81], "adsorbate C (which had bonds to 2 C, 1 H and 1 Mo)": [-0.11, -0.23], "surface Mo": [-0.07, 0.07]}}, "dipole_of_the_free_adsorbate_debye": 0.0, "work_function_clean_and_covered_eV": [4.74, 3.5], "d_band_centre_of_the_clean_site_from_the_fermi_level_eV": {"Mo": -0.22}, "other_relaxed_structures": [{"binding": "Its Mo is bonded to 3 Mo of the surface; 3 of its C are each bonded to 2 Mo of the surface; 3 of its C are each bonded to 1 Mo of the surface; 3 of its H are each bonded to 1 Mo of the surface. Within the adsorbate 2 Mo–C bonds opened.", "closest_bonds": ["adsorbate Mo (which had bonds to 12 C) to surface Mo, 2.79 Å", "adsorbate C (which had bonds to 2 C, 1 H and 1 Mo) to surface Mo, 2.15 Å"], "energy_from_the_same_zero_eV": -3.36}, {"binding": "It is split into C12H11Mo (bonded to the surface's Mo) and H (bonded to the surface's Mo). Within the adsorbate 3 Mo–C and 2 C–H bonds opened and 1 Mo–H bond formed.", "energy_from_the_same_zero_eV": -4.26}], "structure": {"about": "In Å, from the slab's nearest atom, with z along the outward normal.", "cell_ang": [[10.891, 0.0, 0.0], [-3.63, 10.268, 0.0], [0.0, 0.0, 28.0]], "adsorbate": ["Mo -0.04 -4.05 2.08", "C 1.41 -6.92 1.94", "C 0.02 -7.35 2.23", "C -0.84 -6.20 2.69", "C -0.31 -5.47 3.82", "C 1.05 -5.14 3.72", "C 1.71 -5.53 2.49", "H 2.18 -7.64 2.25", "H -0.08 -8.26 2.83", "H -1.90 -6.42 2.75", "H -0.91 -5.17 4.67", "H 1.58 -4.58 4.48", "H 2.76 -5.23 2.44", "C -1.50 -2.09 2.61", "C -0.28 -2.38 3.35", "C 0.95 -2.02 2.68", "C 0.98 -0.72 1.94", "C -0.28 0.06 2.07", "C -1.50 -0.78 1.89", "H -2.43 -2.36 3.09", "H -0.30 -2.65 4.40", "H 1.87 -2.23 3.22", "H 1.89 -0.14 2.21", "H -0.31 0.88 2.78", "H -2.43 -0.20 2.14"], "nearest_atoms_of_the_slab": ["Mo 0.00 0.00 0.00", "Mo -0.03 -7.77 0.12", "Mo -2.80 -0.04 0.01", "Mo 2.71 -0.05 0.07", "Mo 2.71 -7.74 0.02", "Mo 1.81 -5.18 0.17", "Mo -1.79 -2.58 0.24", "Mo 1.00 -2.55 0.22", "Mo -1.05 -5.25 0.10", "Mo 4.53 -5.16 0.03", "Mo -2.76 -7.79 0.00", "Mo -3.68 -5.17 0.05", "Mo 1.78 2.56 0.00", "Mo 3.67 -2.61 0.04", "Mo -5.46 -0.06 0.03", "Mo -4.54 -2.63 0.05"]}}, "as_the_other_functionals_relaxed_it": {"rev-vdW-DF2": {"lattice_longer_by_percent": 0.1, "bond_from_its_Mo_to_Mo_ang": 2.53}, "vdW-DF2": {"lattice_longer_by_percent": 2.7, "binding": "Its Mo is bonded to 4 Mo of the surface; 4 of its C are each bonded to 1 Mo of the surface; 2 of its C are each bonded to 2 Mo of the surface. Within the adsorbate 6 Mo–C bonds opened.", "bond_from_its_Mo_to_Mo_ang": 2.55}}, "orbital_levels_from_the_vacuum_eV": {"about": "An empty level within 1.2 eV of the vacuum is left out.", "r²SCAN+rVV10": {"free_adsorbate": {"highest_filled": -3.15, "lowest_empty": -1.27}}}, "notes_on_the_results": {"doubts": ["It counts as whole, but has 5 Mo–C bonds stretched by over 18%, and so has gone part of the way to a reaction."]}, "runs_below": "They are those on the slab with its adsorbate, and any that ran out of memory. The references' had like inputs, and are left out with their warnings. The first steps were stopped after six on purpose, which the DFT code can call a failure.", "run_times": ["relaxations with a learned potential, and not DFT (89 atoms): 27 s on one shared H100.", "search for poses with the learned potential PET-MAD-S 1.6.0 and D3, 2 runs (89 atoms): 908 to 1,160 s each on 16 vCPUs (AMD EPYC).", "r²SCAN+rVV10 first steps from several poses in the DFT code, 5 runs (89 atoms): 561 to 2,164 s each on 8 vCPUs (AMD EPYC).", "r²SCAN+rVV10 relaxation, 4 runs (89 atoms): 701 to 1,420 s each on 8 vCPUs (AMD EPYC, Intel Xeon).", "r²SCAN+rVV10 single point (89 atoms): 1,430 s on 16 vCPUs (AMD EPYC).", "r²SCAN+rVV10 single point, 2 runs (89 atoms): 502 to 763 s each on 8 vCPUs (AMD EPYC, Intel Xeon).", "run in the DFT code that needed more memory: 310 s on 8 vCPUs (AMD EPYC).", "rev-vdW-DF2 relaxation (89 atoms): 427 s on 8 vCPUs (AMD EPYC).", "rev-vdW-DF2 single point (89 atoms): 213 s on 8 vCPUs (Intel Xeon).", "vdW-DF2 relaxation (89 atoms): 1,268 s on 8 vCPUs (AMD EPYC).", "vdW-DF2 single point (89 atoms): 124 s on 16 vCPUs (AMD EPYC)."]}